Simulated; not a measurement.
{"property": "adsorption energy", "adsorbate": "aniline", "adsorbate_name": "aniline", "adsorbate_formula": "C6H7N", "surface": "graphite(0001)", "series": ["Adsorption of aniline on layered materials, changing the material"], "definition": "The energy of the slab with one adsorbate, less those of the relaxed clean slab and the free adsorbate, so that a negative one means binding. It has no zero-point, thermal or spin–orbit term.", "method": "Plane-wave PAW DFT, with a dipole correction and Gaussian smearing of 0.2 eV, extrapolated to none. r²SCAN+rVV10 relaxed the slabs at a cutoff of 570 eV with a shifted 3×3 mesh. rev-vdW-DF2 and RPBE-D3 are self-consistent single points on those structures, at 510 eV. D3 is the dftd3 library's, with zero damping for RPBE. The free adsorbate is in a box, at Γ with 0.01 eV of smearing, relaxed from a conformer that the learned potential OrbMol chose. The DFT code's cutoffs are the middle of a smooth edge, and its single points have its search for lower electronic states. The slab's runs have no spin.", "slab": "The slab was cut from the bulk crystal, with 3 sheets. The lowest 2 are held. Its cell has 150 C, and one adsorbate on one side, which is 0.77 per nm².", "search": "The learned potential PET-MAD with D3 and another learned potential proposed poses from 240 starts and 60 further moves. DFT took a few steps in 10 trials, and went on to relax 4. The search was for the whole molecule, and didn't look for its reactions, whose products may lie much lower. Starts were put in contact, so a barrier may lie between the gas and a structure here.", "known_errors": "Against 9 measured energies of hydrocarbons, N₂ and CO on graphite or graphene, r²SCAN+rVV10 passed our check. It missed them by 0.01 eV on average (3% of their mean), and changes between like cases by 0.02 eV (7%). The other methods' errors in the energies were 6% in rev-vdW-DF2 and 6% in RPBE-D3. In 76 adsorptions of molecules on silicon and, less often, its oxide and nitride, mostly weak ones, the mean differences from our values corrected to CCSD(T) were 8% (0.05 eV) for r²SCAN+rVV10, 10% for rev-vdW-DF2, 12% for ωB97M-V, 15% for RPBE-D3 and 17% for HSE06-D3. In 70 random cases, two searches that were at least as thorough as this one differed by over 0.05 eV in five (by up to 1.2 eV, or about 50%), and in a sixth only one of them found a minimum with the molecule whole. So a lower structure is missed in a few per cent or more. In 25 cases, 1.3 to 2 times the area moved the energy by 0.02 eV on average (1%), and 0.19 at most. In 27 cases on nine crystalline faces, a slab half as thick again moved it by 0.01 eV on average (1%) and 0.08 at most, but on rutile TiO₂(110) the thickness moved it by up to 0.3 eV (12%).", "adsorption_energy_eV": {"r²SCAN+rVV10": -0.61, "rev-vdW-DF2": -0.57, "RPBE-D3": -0.55}, "agreement": "The 3 functionals agree on the sign. They span 0.06 eV, or 10% of r²SCAN+rVV10's value.", "log10_of_the_desorption_rate_per_s": {"about": "Only an estimate, which takes the binding energy for the barrier. Its prefactor of 1e16 per second is assumed, and could be off by two or three powers of ten. Each 0.1 eV of error in the energy is about another, and r²SCAN+rVV10 mostly binds too strongly, so the true rate is probably higher, and may lie outside the range. A reaction may come first.", "150 °C": {"r²SCAN+rVV10": 9, "range_over_the_functionals": [9, 9]}, "300 °C": {"r²SCAN+rVV10": 11, "range_over_the_functionals": [11, 11]}}, "in_r²SCAN+rVV10": {"geometry": {"about": "A bond here is a distance within 0.4 Å of the sum of two covalent radii, or 0.3 Å with H.", "binding": "No atom of it is within bonding distance of the surface, and it has no ordinary hydrogen bond.", "pair_that_comes_nearest_to_a_bond_ang": {"adsorbate C to surface C": 3.29}, "height_of_its_lowest_C_over_the_outermost_C_ang": 3.27, "largest_move_in_the_slab_but_for_H_ang": {"C": 0.13}, "shortest_distance_to_its_periodic_images_ang": 6.95}, "parts_of_the_energy_eV": {"straining_the_slab": 0.01, "straining_the_adsorbate": 0.0, "joining_the_two_in_those_shapes": -0.62}, "rVV10's_term_within_the_whole_eV": -0.42, "bader_charges_e": {"net_on_the_adsorbate's_atoms": 0.02}, "dipole_of_the_free_adsorbate_debye": 1.7, "work_function_clean_and_covered_eV": [4.29, 4.54], "structure": {"about": "In Å, from the slab's nearest atom, with z along the outward normal.", "cell_ang": [[12.274, 0.0, 0.0], [-6.137, 10.629, 0.0], [0.0, 0.0, 28.0]], "adsorbate": ["N -0.08 -1.42 3.27", "C -1.29 -2.11 3.27", "C -1.31 -3.51 3.29", "C -2.52 -4.19 3.33", "C -3.73 -3.50 3.34", "C -3.71 -2.11 3.33", "C -2.50 -1.42 3.29", "H -0.12 -0.48 2.91", "H 0.71 -1.94 2.92", "H -0.38 -4.06 3.28", "H -2.52 -5.27 3.33", "H -4.67 -4.04 3.36", "H -4.64 -1.55 3.33", "H -2.50 -0.33 3.28"], "nearest_atoms_of_the_slab": ["C 0.00 0.00 0.00", "C 1.23 -2.12 0.00", "C -1.23 -0.71 -0.01", "C 0.00 -2.83 -0.01", "C 1.23 -0.71 0.00", "C -1.23 -2.13 -0.02", "C -2.46 0.00 -0.01", "C 0.00 -4.25 0.00", "C -3.68 -2.13 -0.02", "C -2.46 -4.25 -0.02", "C -4.91 -4.25 -0.01", "C 0.00 1.42 0.01", "C 2.46 -2.83 0.01", "C -1.23 -4.96 -0.01", "C -3.68 -0.71 -0.01", "C -3.68 -4.96 -0.01", "C -2.46 -2.83 -0.02", "C -4.91 -2.83 -0.01", "C -4.91 0.00 0.00", "C -3.68 -6.38 0.00", "C -6.14 -2.13 0.00", "C -2.46 1.42 0.01", "C -1.23 -6.38 0.00", "C -6.14 -0.71 0.01", "C 1.23 -4.96 0.01", "C -6.14 -4.96 0.00", "C -2.46 -7.08 0.01"]}}, "orbital_levels_from_the_vacuum_eV": {"about": "An empty level within 1.2 eV of the vacuum is left out.", "r²SCAN+rVV10": {"free_adsorbate": {"highest_filled": -5.13}}}, "runs_below": "They are those on the slab with its adsorbate, and any that ran out of memory. The references' had like inputs, and are left out with their warnings. The first steps were stopped after six on purpose, which the DFT code can call a failure.", "run_times": ["relaxations with a learned potential, and not DFT (164 atoms): 53 s on one shared H100.", "search for poses with the learned potential PET-MAD-S 1.6.0 and D3 (164 atoms): 3,241 s on 16 vCPUs (AMD EPYC).", "r²SCAN+rVV10 first steps from several poses in the DFT code, 3 runs (164 atoms): 1,533 to 2,016 s each on 8 vCPUs (AMD EPYC, Intel Xeon).", "r²SCAN+rVV10 relaxation, 4 runs (164 atoms): 115 to 4,344 s each on 8 vCPUs (AMD EPYC, Intel Xeon).", "r²SCAN+rVV10 single point, 3 runs (164 atoms): 139 to 551 s each on 8 vCPUs (Intel Xeon).", "rev-vdW-DF2 and RPBE single points (164 atoms): 350 s on 8 vCPUs (Intel Xeon)."]}